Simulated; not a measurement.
{"material": "amorphous Ti₉₂Hf₈ oxide", "family": "optical oxide films and glasses", "design": {"base": "Ti", "second": "Hf", "second_percent": 8, "third": null, "third_percent": 0, "fourth": null, "fourth_percent": 0}, "nominal_atomic_percent": {"Hf": 2.67, "O": 66.67, "Ti": 30.67}, "method": "One cell of this glass, which learned potentials quenched from the melt and DFT then relaxed. One cell's values scatter about the glass's. Springs kept the hot anions from pairing. So fast a quench leaves more disorder than a real glass has, and the composition may really crystallise or unmix. VASP then calculated the cells in r²SCAN+rVV10 at one k-point, without spin. A learned potential proposes how the ions follow a strain or a field, and directions in which it slides are pinned. That can leave one cell's modulus a fifth too high. The moduli are Voigt's averages, an upper bound. Neighbours are counted within 1.32 times the cation's usual distance to its three nearest anions, and their means are over the cations. The mean bond length averages each kind of bond's median. The formation energy is from the elements' crystals and molecules, with no correction. The electrons' responses are plain r²SCAN's. The spectrum is of independent electrons on a finer mesh, with the empty bands raised by HSE06's shift. Tauc's line is fitted where α is 30,000 to 200,000 per cm, and no gap is given where it ends well below the cells' lowest transitions. The index is at 633 nm, from ε∞ in a finite field, with that spectrum's dispersion.", "check_against_measurements": {"summary": "Against measurements on dense films and bulk glasses of oxides and oxynitrides, this method's mean error, and its root-mean-square error in a change, were: density 1% low and 5% (45 cases); Young's modulus 18% low and 21% (29 cases); index 1% high and 3% (34 cases); dielectric constant κ 3% low and 37% (76 cases); Tauc gap 13% low and 23% (31 cases, and 1 with no value). Over amorphous materials of all sorts, they were 1% high and 2% for 50 bond lengths, and 1% high and 13% for 53 coordination numbers. No formation energy or thermal conductivity was compared.", "properties": {"density": {"bar": "met", "least_change_taken_as_resolved": "12%"}, "Young's modulus": {"bar": "missed, with an error in a change of 21% (23% among films), against a bar of 11% and 64% for predicting no change", "least_change_taken_as_resolved": "26%"}, "refractive index": {"bar": "missed, with an error in a change of 4.1% among films, against a bar of 3.5% and 19% for predicting no change", "least_change_taken_as_resolved": "7%"}, "dielectric constant κ": {"bar": "missed, with an error in a change of 37% (45% among films), against a bar of 15% and 90% for predicting no change", "least_change_taken_as_resolved": "57%"}, "Tauc gap": {"bar": "missed, with an error in a change of 23%, against a bar of 9% and 39% for predicting no change", "least_change_taken_as_resolved": "26%"}, "mean bond length": {"bar": "missed, with an error in a change of 2.7% among films, against a bar of 2% and 22% for predicting no change", "least_change_taken_as_resolved": "4%"}, "mean coordination number": {"bar": "missed, with an error in a change of 13% (15% among films), against a bar of 10% and 69% for predicting no change", "least_change_taken_as_resolved": "17%"}}}, "atoms_in_the_cell": {"Hf": 3, "O": 66, "Ti": 30}, "density_g_per_cm3": 4.514, "youngs_modulus_gpa": 129.489, "mean_coordination": 5.818, "mean_bond_length_angstrom": 1.956, "formation_energy_ev_per_atom": -3.321, "bulk_modulus_gpa": 114.861, "shear_modulus_gpa": 49.344, "failures": [], "structure_from_the_learned_potential": {"cubic_cell_side_angstrom": 10.359, "positions_angstrom": {"Hf": [[2.754, 7.569, 9.216], [6.404, 3.709, 4.763], [0.731, 5.929, 2.114]], "O": [[6.722, 4.432, 2.796], [7.269, 8.911, 4.921], [3.151, 5.251, 8.673], [8.717, 4.386, 10.1], [0.861, 9.412, 1.761], [5.281, 8.806, 6.229], [4.425, 2.527, 8.167], [5.74, 1.867, 1.406], [2.011, 1.181, 8.169], [8.387, 8.375, 2.619], [8.28, 6.049, 8.331], [5.386, 10.333, 4.051], [2.923, 7.188, 7.115], [8.714, 2.497, 1.35], [9.363, 6.556, 1.136], [6.266, 4.173, 0.435], [0.269, 1.327, 6.069], [9.453, 2.813, 8.287], [1.243, 3.606, 9.099], [8.0, 2.634, 4.224], [1.726, 9.175, 9.689], [2.103, 6.26, 0.508], [4.795, 7.396, 9.661], [4.297, 0.811, 9.902], [9.239, 4.711, 2.661], [8.01, 0.317, 6.696], [2.673, 5.371, 5.394], [4.673, 3.056, 3.614], [3.418, 0.645, 2.501], [5.282, 5.508, 4.804], [2.298, 9.675, 4.334], [7.854, 6.547, 4.871], [6.239, 9.623, 1.258], [3.796, 0.448, 6.126], [0.283, 1.575, 3.106], [1.39, 9.26, 6.699], [5.913, 0.062, 7.846], [0.428, 1.398, 0.084], [5.723, 7.734, 3.007], [7.204, 8.693, 9.093], [7.772, 0.54, 2.91], [9.951, 9.666, 4.672], [9.672, 8.13, 9.667], [2.223, 7.249, 2.915], [0.029, 3.816, 4.609], [10.318, 5.657, 6.591], [2.189, 4.729, 3.14], [1.015, 6.564, 8.529], [7.084, 1.461, 9.645], [9.26, 8.16, 6.622], [8.642, 10.031, 0.44], [10.229, 6.7, 4.018], [7.922, 4.331, 6.129], [4.439, 5.718, 2.034], [3.87, 7.636, 4.804], [1.773, 3.627, 6.66], [6.552, 3.653, 8.374], [9.707, 0.017, 8.453], [5.738, 1.935, 5.561], [2.405, 2.036, 4.586], [6.938, 6.753, 0.821], [6.074, 6.813, 7.142], [0.84, 4.104, 1.058], [3.857, 3.473, 0.435], [3.804, 8.742, 1.266], [3.755, 9.17, 8.131]], "Ti": [[3.154, 8.877, 6.133], [9.654, 7.088, 8.076], [3.773, 0.843, 8.033], [4.606, 0.253, 1.183], [2.005, 5.529, 7.243], [10.05, 9.855, 6.691], [8.143, 4.217, 8.067], [6.3, 0.123, 5.977], [9.313, 2.855, 3.131], [3.544, 6.119, 3.9], [7.925, 5.086, 1.257], [5.591, 8.307, 8.176], [7.544, 1.048, 1.225], [2.434, 4.491, 10.225], [7.745, 0.087, 8.611], [0.927, 0.647, 4.448], [2.395, 9.078, 2.532], [9.007, 8.068, 4.335], [5.504, 2.689, 9.63], [9.315, 5.321, 5.168], [8.331, 8.061, 0.594], [10.13, 3.085, 10.26], [6.009, 7.174, 5.393], [5.161, 3.887, 1.88], [6.746, 9.373, 3.147], [1.844, 3.783, 4.696], [0.263, 9.957, 10.285], [4.169, 1.353, 4.339], [5.161, 7.288, 1.342], [0.829, 2.376, 7.588]]}}, "structure_relaxed_by_dft": {"cubic_cell_side_angstrom": 10.365, "positions_angstrom": {"Hf": [[2.754, 7.562, 9.209], [6.408, 3.709, 4.779], [0.738, 5.932, 2.123]], "O": [[6.731, 4.437, 2.808], [7.268, 8.916, 4.917], [3.133, 5.261, 8.669], [8.743, 4.414, 10.109], [0.87, 9.41, 1.746], [5.285, 8.803, 6.223], [4.453, 2.504, 8.169], [5.738, 1.889, 1.403], [2.031, 1.183, 8.169], [8.381, 8.379, 2.627], [8.29, 6.063, 8.324], [5.394, 10.335, 4.043], [2.875, 7.204, 7.112], [8.703, 2.519, 1.35], [9.387, 6.568, 1.152], [6.299, 4.173, 0.456], [0.264, 1.338, 6.073], [9.442, 2.824, 8.297], [1.246, 3.595, 9.11], [8.017, 2.668, 4.233], [1.706, 9.163, 9.661], [2.129, 6.269, 0.513], [4.798, 7.395, 9.671], [4.287, 0.798, 9.913], [9.257, 4.709, 2.656], [8.009, 0.291, 6.698], [2.708, 5.349, 5.414], [4.678, 3.052, 3.622], [3.419, 0.657, 2.515], [5.298, 5.517, 4.778], [2.31, 9.689, 4.334], [7.857, 6.555, 4.878], [6.246, 9.673, 1.265], [3.832, 0.441, 6.125], [0.29, 1.567, 3.105], [1.389, 9.304, 6.676], [5.91, 0.061, 7.848], [0.392, 1.399, 0.065], [5.721, 7.752, 3.002], [7.202, 8.698, 9.087], [7.779, 0.56, 2.92], [9.952, 9.679, 4.667], [9.664, 8.147, 9.662], [2.212, 7.251, 2.925], [0.032, 3.824, 4.606], [10.322, 5.654, 6.586], [2.191, 4.742, 3.157], [1.004, 6.55, 8.557], [7.078, 1.461, 9.648], [9.276, 8.164, 6.612], [8.642, 10.036, 0.442], [10.224, 6.703, 4.015], [7.918, 4.343, 6.137], [4.448, 5.717, 2.052], [3.857, 7.638, 4.805], [1.732, 3.629, 6.669], [6.56, 3.684, 8.41], [9.707, 0.028, 8.451], [5.762, 1.932, 5.565], [2.411, 2.041, 4.598], [6.948, 6.759, 0.828], [6.079, 6.798, 7.138], [0.853, 4.121, 1.054], [3.891, 3.516, 0.422], [3.807, 8.749, 1.274], [3.769, 9.155, 8.127]], "Ti": [[3.143, 8.87, 6.126], [9.668, 7.1, 8.078], [3.788, 0.816, 8.041], [4.601, 0.26, 1.191], [1.984, 5.523, 7.243], [10.036, 9.877, 6.689], [8.151, 4.237, 8.069], [6.291, 0.116, 5.982], [9.33, 2.852, 3.126], [3.55, 6.109, 3.911], [7.922, 5.069, 1.269], [5.602, 8.287, 8.173], [7.553, 1.048, 1.231], [2.434, 4.502, 10.241], [7.739, 0.082, 8.622], [0.927, 0.64, 4.454], [2.399, 9.066, 2.535], [9.014, 8.075, 4.355], [5.517, 2.702, 9.64], [9.314, 5.313, 5.164], [8.352, 8.05, 0.619], [10.132, 3.105, 10.257], [6.023, 7.187, 5.384], [5.183, 3.859, 1.895], [6.751, 9.385, 3.145], [1.848, 3.782, 4.71], [0.258, 9.957, 10.282], [4.166, 1.341, 4.345], [5.158, 7.271, 1.341], [0.818, 2.361, 7.613]]}}, "run_times": ["melt and quench on the learned potential PET-MAD-S 1.6 (with VASP's single points, to correct its pressure), 6 runs (99 to 102 atoms): 7,616 to 8,201 s each on 4 vCPUs (AMD EPYC).", "r²SCAN+rVV10 relaxation in VASP, 6 runs (99 to 102 atoms): 406 to 2,231 s each on 16 vCPUs (AMD EPYC).", "r²SCAN response to a field in VASP, 4 runs (99 to 102 atoms): 1,002 to 2,560 s each on 16 vCPUs (AMD EPYC, Intel Xeon).", "r²SCAN+rVV10 force constants in VASP, 4 runs (99 to 102 atoms): 682 to 906 s each on 16 vCPUs (AMD EPYC, Intel Xeon).", "r²SCAN+rVV10 elastic constants in VASP, 6 runs (99 to 102 atoms): 936 to 3,111 s each on 16 vCPUs (AMD EPYC, Intel Xeon).", "HSE06 levels in VASP, 4 runs (99 to 102 atoms): 179 to 318 s each on 16 vCPUs (AMD EPYC, Intel Xeon).", "r²SCAN optical spectrum in VASP, 4 runs (99 to 102 atoms): 873 to 1,108 s each on 16 vCPUs (AMD EPYC)."]}